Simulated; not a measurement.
{"formula": "TlRuO3", "space_group": "R-3", "property": "Bader charges", "method": {"name": "r²SCAN+rVV10, with Bader's analysis of the density", "program": "our DFT code", "known_error": "In our tests on over 100 crystals, our DFT code's and VASP's mean charges of an element differed by 0.01 e in the median, and by about 0.3 e at most, in perchlorates, where our DFT code's match a calculation with all the electrons."}, "notes": ["A Bader charge is not an oxidation state: in a salt it's usually smaller, and in an alloy it also counts how the atoms share the space.", "Our own script averages the atoms' charges, and gives any maximum of the density on a bond between two like atoms of a non-metal or metalloid to those atoms.", "The values leave out spin–orbit coupling.", "The remaining notes are on the crystal's structure and ground state.", "Without a U, the gap in r²SCAN+rVV10 of a compound with moments on an open d shell can be several times too narrow.", "The magnetic orders were compared without spin–orbit coupling, which is strong on Ru, and can change which is lowest.", "r²SCAN+rVV10 can choose the wrong magnetic order, or give one to a crystal that really has none."], "caution": "The crystal's structure or ground state is in some doubt; see the notes after the results.", "structure": {"cell": {"a": 5.26, "c": 19.741}, "sites": [["Tl", "6c", 0, 0, 0.1251], ["Ru", "6c", 0, 0, 0.3335], ["O", "18f", 0.0002, 0.3848, 0.9466]], "relaxed_in": "r²SCAN+rVV10", "starting_structure": "a calculated one from the Alexandria database"}, "values": {"mean_charges_e": {"Tl": 0.81, "Ru": 2.08, "O": -0.97}, "mean_basin_volumes_Å3": {"Tl": 27.9, "Ru": 10.1, "O": 13.3}}, "ground_state": {"method": "r²SCAN+rVV10", "program": "our DFT code", "energy_above_hull_meV_per_atom": 27, "magnetic_order": "antiferromagnetic"}, "notes_on_the_results": {"notes": ["The remaining notes are on the crystal's structure and ground state.", "Learned potentials relaxed some other structures of this formula and put them higher, and DFT didn't calculate them, so one may still be lower."]}, "run_times": {"this_property": ["Our DFT code, r²SCAN+rVV10 single point with Bader charges (10 atoms, 245 k-points, spin-polarised): 31 s on 16 vCPUs (AMD EPYC)."]}}